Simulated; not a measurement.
{"formula": "SrCuAu4Al2", "space_group": "R-3m", "property": "Mössbauer parameters", "of": {"nucleus": "197Au"}, "method": {"name": "r²SCAN", "program": "dft", "known_error": "Those of linear gold(I) were 11 to 38% too small, and those of square-planar gold(III) up to 1.9 mm/s off, most of all where the measured one is near zero."}, "notes": ["Spin–orbit coupling is left out, which can move the gradients at and beside Au. In our tests it moved some heavy elements' by next to nothing, and Bi's in Bi₂Se₃ by over half.", "The line was fitted to shifts from −1.47 to +2.45 mm/s, so one outside that range may be further off."], "caution": "Some of these results are doubtful; see the notes after them.", "values": {"sites": {"Au1": {"isomer_shift_mm_per_s": null, "quadrupole_splitting_mm_per_s": 0.79, "Vzz_1e21_V_per_m2": 7.43, "asymmetry": 0, "Vzz_axis": "along c (towards a neighbouring Al)"}, "Au2": {"isomer_shift_mm_per_s": null, "quadrupole_splitting_mm_per_s": -0.03}}}, "structure": {"cell": {"a": 4.361, "c": 28.256}, "sites": [["Sr", "3a", 0, 0, 0], ["Cu", "3b", 0, 0, 0.5], ["Au", "6c", 0, 0, 0.1362], ["Au", "6c", 0, 0, 0.4066], ["Al", "6c", 0, 0, 0.2342]], "relaxed_in": "r²SCAN", "starting_structure": "a calculated one from the Alexandria database"}, "ground_state": {"method": "r²SCAN", "program": "dft", "energy_above_hull_meV_per_atom": 89, "magnetic_order": "none"}, "notes_on_the_results": {"notes": ["The parameters are for atoms at rest. Velocities are for the γ ray of 77.3 keV. The splitting has the sign of eQVzz, for the ground level's tabulated quadrupole moment Q of +547 mb (Stone, IAEA, INDC(NDS)-0833, 2021). A site's number counts its element's sites in the structure's order.", "At Au1 the isomer shift comes out as +2.42 mm/s.", "At Au2 the isomer shift comes out as +5.79 mm/s.", "At Au2, a coarser mesh of k-points changes the quadrupole splitting by 0.02 mm/s.", "So its gradient, in 10²¹ V/m², isn't given as a value: Vzz = −0.33 along c (towards a neighbouring Cu) and η = 0.", "By Löwdin's projections in the DFT code, Au1's d orbitals hold 9.66 electrons, and dxy + dx²−y² − (dxz + dyz)/2 − dz² is 0.00, with z along the axis of Vzz; Au2's d orbitals hold 9.64 electrons, and dxy + dx²−y² − (dxz + dyz)/2 − dz² is −0.06, with z along the axis of Vzz. These counts move charge from anions to cations, so they compare only between sites with like neighbours, and to about 0.03 electron. A positive imbalance makes Vzz more positive, but uneven p orbitals, which aren't counted, often outweigh it.", "The isomer shift is against a source in Pt, from the density at the nucleus by a straight line that is fitted to the measured shifts of 12 sites. It misses those by nearly a fifth of their range, so the shift isn't given as a value."]}, "run_times": {"this_property": ["r²SCAN single point with electric field gradients (8 atoms, 2,700 k-points): 92 s on 4 vCPUs (Intel Xeon).", "r²SCAN single point with electric field gradients on a coarser k-mesh as a check (8 atoms, 1,350 k-points): 57 s on 4 vCPUs (Intel Xeon).", "r²SCAN single point (8 atoms, 722 k-points): 37 s on 4 vCPUs (Intel Xeon).", "Together these used 12 vCPU-minutes."]}}